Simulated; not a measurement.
{"formula": "Cu4O3", "space_group": "I4_1/amd", "property": "relaxed structure and ground state", "method": {"name": "PBE+D3", "program": "dft", "in_general": "The crystal is relaxed with density functional theory in a plane-wave PAW code, using PBE+D3, with spin. That is PBE, a GGA functional, with the D3(BJ) correction for dispersion forces. DFT starts from a learned potential's guess (PET-MAD or PET-OMat) where that lies near the starting structure, and from the starting structure too where the guess goes far. A few collinear magnetic orders are tried wherever a moment survives, and the relaxation keeps the starting symmetry unless such an order lowers it. All this is at 0 K, for perfectly ordered crystals, without zero-point energy, spin–orbit coupling or a Hubbard U.", "caveats": ["The ground state's runs didn't search the filling of the open d or f shell, so a state of lower energy, perhaps with a gap, may have been missed."]}, "values": {"volume_Å3_per_atom": 11.97, "density_g_per_cm3": 5.99, "formation_energy_eV_per_atom": -0.422, "band_gap_eV": 0.0, "magnetic_order": "antiferromagnetic", "net_spin_moment_μB_per_formula_unit": 0.0, "largest_atomic_spin_moment_μB": 0.42}, "structure": {"origin_choice": 2, "cell": {"a": 5.83, "c": 9.859}, "sites": [["Cu", "8c", 0, 0, 0], ["Cu", "8d", 0, 0, 0.5], ["O", "4a", 0, 0.75, 0.125], ["O", "8e", 0, 0.25, 0.137]], "relaxed_in": "PBE+D3", "starting_structure": "a measured one from the Crystallography Open Database", "before_relaxation": {"space_group": "I4_1/amd", "origin_choice": 2, "cell": {"a": 5.837, "c": 9.932}, "sites": [["Cu", "8c", 0, 0, 0], ["Cu", "8d", 0, 0, 0.5], ["O", "4a", 0, 0.75, 0.125], ["O", "8e", 0, 0.25, 0.1327]]}}, "measured": ["Measured at an unlisted temperature: a = 5.837 Å and c = 9.932 Å (O’Keeffe and Bovin, American Mineralogist 63, 180, 1978; COD 9000603). The relaxed volume is 1.0% smaller. In the measured cell, the relaxed fractional coordinates put every atom within 0.05 Å of its measured place."], "notes_on_the_results": {"notes": ["Relaxed Cu₄O₃: space group I4_1/amd, 14 atoms in the primitive cell, 11.97 Å³ per atom, 5.99 g/cm³", "Neighbours: Cu1 has 4 O (2 at 1.91 and 2 at 1.99 Å) and 4 Cu at 2.92 Å [CuO₄ square, angles 83 to 97°]. Cu2 has 2 O at 1.83 Å (180° apart) and 4 Cu at 2.92 Å. O1 has 4 Cu at 1.91 Å. O2 has 4 Cu (2 at 1.83 and 2 at 1.99 Å).", "Formation energy: −0.422 eV per atom, from fcc Cu (space group Fm-3m) and O₂ molecules.", "Magnetism: antiferromagnetic, with no net moment. Spins are opposed in half of the Cu1–Cu1 pairs at 2.92 Å and in 3/4 at 3.21 Å. The moments within atomic spheres, whose radii are about 0.4 of each atom's shortest bond and so grow with it, are Cu1 ±0.42; O2 ±0.12 and 0.00 μB.", "This is the lowest state found from nine collinear starts. On the structure relaxed from parallel spins, rougher runs with fewer k-points give the states these energies in meV per magnetic atom, by the share of Cu1–Cu1 pairs that are opposed: this order (half at 2.92 Å, 3/4 at 3.21 Å and half at 5.72 Å), −12.1; all at 2.92 Å, half at 3.21 Å and all at 5.72 Å, −6.0; half at 2.92 Å, 1/4 at 3.21 Å and half at 5.72 Å, −5.3; all at 2.92 Å, half at 3.21 Å and none at 5.72 Å, −3.8; parallel (0.3 μB on Cu), 0. With each relaxed and with the full k-points, this state lies 16.0 meV per magnetic atom below parallel spins. The list leaves out further states, from −0.3 up. The atoms that count as magnetic here are half of the Cu.", "This order strains the crystal by up to 0.5% and shifts atoms by up to 0.03 Å, which is averaged out in the structure above.", "Band gap (PBE+D3): none, or under 0.05 eV, as the valence and conduction bands touch or nearly do. The density of states at the Fermi level, averaged over about 0.1 eV, is 0.08 per eV per atom."]}, "run_times": {"this_calculation": ["PBE+D3 single point, 10 runs: from 7 s (14 atoms, 75 k-points, spin-polarised) to 50 s (28 atoms, 100 k-points, spin-polarised, light settings) on 4 vCPUs (AMD EPYC), summing to 3.4 min.", "PBE+D3 single point, 5 runs (28 atoms, spin-polarised): from 29 s (108 k-points, light settings) to 1.7 min (300 k-points) on 16 vCPUs (Intel Xeon), summing to 4.5 min.", "PBE+D3 relaxation, 3 runs (spin-polarised): from 12 s (14 atoms, 245 k-points, 5 steps) to 61 s (28 atoms, 128 k-points, 6 steps) on 16 vCPUs (Intel Xeon), summing to 2.0 min.", "PBE+D3 single point with band energies, 3 runs (28 atoms, 300 k-points, spin-polarised): from 80 s (bands at 7 k-points) to 2.5 min (bands at 124 k-points) on 16 vCPUs (Intel Xeon), summing to 5.2 min.", "s-dftd3, D3 dispersion energies at several volumes (14 atoms): 1 s on 4 vCPUs (AMD EPYC).", "Together these used 3.4 vCPU-hours."]}}